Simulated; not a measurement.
{"formula": "Ru2ZrGa", "space_group": "P4/mmm", "property": "optical response and colour of a metal", "method": {"name": "r²SCAN", "program": "dft", "known_error": "In our tests on 21 metals, its reflectance near 633 nm missed the measured one by 4 percentage points in the median, but by 19 to 28 in copper, TiN and AuAl₂, and in an earlier test by 38 in VN."}, "notes": ["The spectrum is that of independent particles, without local fields or spin–orbit coupling. The free electrons' damping isn't calculated, but taken as 0.1 eV. The transitions between bands are smeared by 0.1 eV, and their lifetimes, which would smooth peaks and dips, are left out.", "A reflectance is a flat surface's at normal incidence, and the colour is that of its mirror reflection in daylight. They and ε are means over polarisations. The film is free-standing and has that mean ε, and the sunlight is AM1.5G. The sphere is far smaller than the wavelength, and a value for a range is a mean over photon energy.", "The lowest plasmon is taken as the first energy at which ε₁ rises through zero with an ε₂ under 2, or under 5 if that zero is sharp. The strongest peak of energy loss can lie far higher. Over 8 eV ε₁ often grazes zero, so the plasmon can be many eV wide, and another zero could have counted. Its energy hasn't been tested against measurement."], "caution": "The crystal's structure or ground state is in some doubt; see the notes after the results.", "values": {"unscreened_plasma_energy_of_free_electrons_eV": 4.83, "least_unscreened_plasma_energy_over_polarisations_eV": 4.54, "polarisation_of_plasmon_and_onset": "none, as they are those of the mean ε", "lowest_plasmon_eV": 15.93, "interband_onset_eV": null, "reflectance_percent": {"450 nm": 53, "550 nm": 50, "633 nm": 49, "650 nm": 49}, "permittivity_at_633_nm": {"ε1": 15, "ε2": 20}, "interband_ε2": {"0.5 eV": 33, "0.75 eV": 18, "1 eV": 7.7, "1.25 eV": 9.7, "1.5 eV": 12, "2 eV": 20, "3 eV": 22, "5 eV": 13}, "colour_CIELAB": {"L*": 76, "a*": 0, "b*": -2, "C*": 3}, "sunlight_absorbed_by_an_opaque_piece_percent": 48, "daylight_through_a_10_nm_film_percent": 20, "width_of_hyperbolic_range_eV": 0.0, "absorption_of_a_small_sphere_in_water_um2_per_um3": {"400 to 700 nm": 8.5, "700 to 1350 nm": 6.4}, "mean_interband_ε2_from_800_to_2500_nm": 14}, "structure": {"cell": {"a": 3.181, "c": 6.097}, "sites": [["Ru", "2g", 0, 0, 0.2675], ["Zr", "1c", 0.5, 0.5, 0], ["Ga", "1d", 0.5, 0.5, 0.5]], "relaxed_in": "r²SCAN", "starting_structure": "a calculated one from the Open Quantum Materials Database"}, "ground_state": {"method": "r²SCAN", "program": "dft", "energy_above_hull_meV_per_atom": 35, "magnetic_order": "none"}, "notes_on_the_results": {"notes": ["The free electrons' plasma energy is 4.83 eV (5.0 across c and 4.5 along c). The mean ε₁ first rises through zero at 1.10 eV, but with an ε₂ of 9.3 that is too damped to count as a plasmon. The lowest zero that is sharp, or has little loss, is the plasmon at 15.93 eV.", "Up to 8 eV, the mean ε₂ of the transitions between bands has a local peak of 24 at 2.8 eV. It is already over 1 at 0.3 eV, the lowest energy that is looked at, so no onset is given. A clear window, in which it stays under 1 just above the plasmon, is looked for only where the plasmon lies under 5 eV.", "Between 0.5 and 5 eV, a small sphere of it in water absorbs with its most prominent peak at 1.04 eV, where its cross-section for each volume is 12 μm² per μm³ and ε is −2.0 + 7.8i for the polarisation that absorbs most. By 5 eV that cross-section has risen further, to 38. The sphere's plasmon needs ε₁ near −3.5 and a small ε₂.", "From 3.58 eV to 4.06 eV, ε₁ is negative for one polarisation and positive for another, and that is the widest of several such stretches. But to count as hyperbolic it has to be larger in size than ε₂ in both, and no such range is 0.05 eV wide. Within that stretch it comes nearest at 3.76 eV, where ε is −2.3 + 18i across c and 8.7 + 22i along c.", "The remaining notes are on the crystal's structure and ground state.", "Another structure of this formula, one from the Materials Project in space group Fm-3m, lies 30 meV per atom below the crystal."]}, "run_times": {"this_property": ["r²SCAN single point with independent-particle optics (4 atoms, 968 k-points, 484-point k-mesh for the optics, 64 bands, k·p interpolation between the k-points): 36 s on 4 vCPUs (Intel Xeon)."]}}